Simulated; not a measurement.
{"formula": "MgV5O10", "space_group": "P1", "property": "effective masses", "method": {"name": "r²SCAN+U without spin–orbit coupling or phonons, as the bare bands' conductivity masses, averaged over each edge's carriers at 300 K", "program": "The DFT code and BoltzTraP2 26.3.1"}, "notes": ["A carrier's mass is the harmonic mean over directions.", "The distance to the next band is the least at one k-point, among the states within 0.1 eV of the edge.", "A density-of-states mass is that of one band with both spins which would hold as many carriers.", "The moments are held in their order, which a real crystal may have lost at 300 K. Another order, even of nearly the same energy, can halve or double a heavy mass.", "These masses can depend strongly on the U, and with the same U two codes differed by a quarter in one of our tests. Real carriers in such a crystal may hop as small polarons, which are left out.", "Coordinates of k are in the reciprocal axes of the conventional cell.", "The remaining notes are on the crystal's structure and ground state.", "In our tests on oxides, the gap in r²SCAN with a U missed measured ones by 0.5 eV on average, and was about as often too wide as too narrow.", "r²SCAN+U can choose the wrong magnetic order, or give one to a crystal that really has none."], "caution": "Some of these results are doubtful; see the notes after them.", "values": {"electron_mass_mₑ": 6.1, "electron_masses_by_direction_mₑ": {"at 30° from the normal to the ac plane": 3.0, "at 31° from the normal to the ab plane": 12, "at 11° from a": 14}, "electron_density_of_states_mass_mₑ": 5.9, "effective_density_of_conduction_states_at_300_K_per_cm3": 3.6e+20, "conduction_bottom_at": "near k = (0.27, 0.45, 0.63)", "distance_to_the_next_conduction_band_of_its_spin_eV": 0.07, "distance_to_the_conduction_bottom_of_the_other_spin_eV": 0.73, "hole_mass_mₑ": 4.4, "hole_masses_by_direction_mₑ": {"at 27° from the normal to the bc plane": 2.4, "at 25° from the normal to the ab plane": 4.5, "at 32° from a": 24}, "hole_density_of_states_mass_mₑ": 3.4, "effective_density_of_valence_states_at_300_K_per_cm3": 1.6e+20, "valence_top_at": "zone-boundary point k = (0, 0.5, 0)", "distance_to_the_next_valence_band_of_its_spin_eV": 0.13, "distance_to_the_valence_top_of_the_other_spin_eV": 2.22}, "structure": {"cell": {"a": 5.267, "b": 5.523, "c": 7.22, "alpha": 78.64, "beta": 69.79, "gamma": 62.59}, "sites": [["Mg", "1a", 0, 0, 0], ["V", "1a", 0.1408, 0.5162, 0.8215], ["V", "1a", 0.4001, 0.0612, 0.2261], ["V", "1a", 0.5473, 0.557, 0.0556], ["V", "1a", 0.7141, 0.5426, 0.6037], ["V", "1a", 0.832, 0.0342, 0.4527], ["O", "1a", 0.0336, 0.2451, 0.4356], ["O", "1a", 0.2005, 0.8476, 0.2256], ["O", "1a", 0.3011, 0.2998, 0.0416], ["O", "1a", 0.3668, 0.7194, 0.8391], ["O", "1a", 0.5135, 0.3274, 0.625], ["O", "1a", 0.6008, 0.816, 0.4351], ["O", "1a", 0.6705, 0.2284, 0.2254], ["O", "1a", 0.7626, 0.771, 0.0335], ["O", "1a", 0.9016, 0.3361, 0.8277], ["O", "1a", 0.9427, 0.7607, 0.6206]], "relaxed_in": "r²SCAN+U (U = 1 eV on V)", "starting_structure": "a calculated one from the Materials Project"}, "ground_state": {"method": "r²SCAN+U", "program": "dft", "energy_above_hull_meV_per_atom": 68, "magnetic_order": "ferromagnetic"}, "notes_on_the_results": {"notes": ["The gap of these bands, 0.63 eV, is well under HSE06's, 1.70, but HSE06 can overstate the gaps of such compounds, so either may be the nearer."], "on_the_method": {"known_error": "We have no test on magnets or on bands as narrow as its electrons' and holes', whose masses depend strongly on the functional and the U, and whose real carriers often hop as small polarons."}}, "run_times": {"this_property": ["r²SCAN+U single point with band energies, 6 runs (16 atoms, 320 k-points, spin-polarised): from 37 s (bands at 1 k-point) to 75 s (bands at 320 k-points) on 16 vCPUs (AMD EPYC), summing to 5.8 min.", "BoltzTraP2, band interpolation and Boltzmann transport (16 atoms, 8 bands, 529 irreducible k-points): 12 s on 4 vCPUs (Intel Xeon).", "Together these used 94 vCPU-minutes."]}}